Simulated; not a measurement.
{"film": "amorphous In–Ga–Zn oxide (In:Ga:Zn = 1:1:4)", "defect": "one added H", "method": "Plane-wave PAW DFT in VASP 6.6.1, with the potentials In_d, Ga_d_GW, Zn, O and H, at 450 eV, in a periodic amorphous cell of about 72 metal atoms, made self-consistent at the one k-point (¼, ¼, ¼). Each run begins with a rough one in PBEsol, which in a charged cell gives a BRMIX warning, as it starts from neutral atoms. Every run is a single point at a structure that r²SCAN relaxed in our DFT code, in a cell that a learned potential had quenched. A defect's structure is a minimum from a search about one site. It needn't be the lowest there, nor its charge the stable one. The cell has one defect for about 100 O, and a uniform background cancels any charge. Its O are matched to the perfect film's by the least movement, which also names any vacant site, and a distance from the defect is from the nearest of that site and its H. The O K edge is the absorption of X-rays by one O's 1s electron, in the dipole approximation, as the mean of three polarisations. The cell is made self-consistent, without spin, with a whole 1s electron or half of one taken from that O and from the cell, in the meta-GGA r²SCAN or LAK. With that density held, the empty levels are found at four special k-points. A line's energy is its level, plus the cost in total energy of the whole hole in the same functional, plus one constant for each method, which puts crystalline ZnO's highest peak at 537.6 eV, the median of seven published spectra, which span 1.1 eV. Lines are Gaussians, 1 eV wide at half height, and there are no vibrations or excitations of a second electron. Everything is for 528 to 548 eV. The edge is where the cross-section first reaches 0.25 Mb, the mean energy is weighted by it, and a peak is a maximum that stands out by 3% of the highest. An initial-state shift is the depth of r²SCAN's 1s level with no hole, less the mean in the perfect cell. For that, the levels of the half of the atoms that lie furthest from the defect are aligned with the perfect cell's. The O is the hydroxyl's, or at a vacancy the one within 4 Å whose level the vacancy changes most, up or down. It's compared with the O at the same site of the perfect film. A film's spectrum would be the mean over all its O. The initial-state shifts aren't corrected for the charged defect's periodic images or background. In, Ga and Zn count as bonded to O within 2.65, 2.35 and 2.5 Å, and to H within 2.45, 2.2 and 2.25, and H to O within 1.3.", "film's_making": "The film is modelled by 6 cubic, periodic and stoichiometric cells of 156 atoms, with no surface and no hydrogen of their own. A learned potential cooled each from a melt, at 10 K/ps from 1,900 to 700 K, at no pressure. 2 more of this film's cells were dropped for beginning to crystallise. r²SCAN relaxed the cells to zero pressure, though a cube keeps a shear stress of about 1 GPa, and aged them: it put a vacancy (neutral, and +2) or a proton at each O, or a hydride beside each metal atom, relaxed, undid that and relaxed again, and kept any form that was over 0.04 eV lower with no O–O or metal–metal bond. A wider search can still find lower ones. A sputtered or ALD film isn't made so, and its structure may differ.", "known_errors": "At three sites in r²SCAN with a whole hole, a 3×3×3 mesh in place of the four k-points changed the cross-section by 1% on average, and moved the edge and peaks by at most 0.1 eV, though a faint peak can come or go. No larger cell was tried, and no second code has repeated a spectrum.", "lab_check": "Six measured peaks of crystalline β-Ga₂O₃, In₂O₃ and Mg(OH)₂ were compared with our nearest ones. On the scale that we had fixed beforehand, from the highest peaks of ZnO and MgO, r²SCAN's with a whole hole were 1.0 eV off on average, or 30% of the peaks' spacing, which misses our bar of 15%. That matched different peaks of MgO, so after seeing the spectra we set the scale here on ZnO alone. On it the miss is 0.5 eV (15%) with a whole hole in either functional, which is no fresh test. Half a hole does as well on the oxides, but gives no separate first peak in the hydroxide. The heights weren't checked, and we found no measured spectrum of a film like these or of a defect.", "series": "O K edges: added H atoms in amorphous In–Ga–Zn oxide (In:Ga:Zn = 1:1:4)", "cell": {"name": "cell 1, site 103", "atoms_with_no_defect": "In12 Ga12 Zn48 O84", "side_Å": 12.49, "film's_density_g/cm³": 5.7}, "charge": "+1", "hydrogen_is": "a hydroxyl", "atoms_within_4_Å_of_the_defect_or_described_below,_by_their_numbers_in_this_cell,_xyz_in_Å": "H 156: 0.00 0.00 0.00; O 119: -0.79 -0.55 -0.31; O 98: 1.19 0.62 0.82; Zn 43: 2.19 0.20 -0.82; Zn 69: 0.27 -0.03 2.38; Zn 56: -0.38 -2.34 0.53; In 4: -2.35 0.79 0.24; Zn 61: -0.70 -0.79 -2.42; O 77: 0.99 0.24 -2.47; O 95: -1.60 0.79 2.26; Ga 22: 1.70 2.46 1.02; O 103: -0.43 -1.95 2.46; O 134: -1.73 2.75 -0.33; O 82: 2.19 2.33 -0.85; O 153: 1.23 -3.20 -0.08; O 92: -2.37 0.09 -2.52; O 125: 3.00 -1.65 -1.20; Zn 62: -2.22 -1.07 2.81; O 75: -0.22 -2.68 -2.70; O 81: -3.37 -1.40 1.26; In 3: 1.18 2.50 -2.69; Zn 68: 2.89 -2.54 0.56; Zn 65: 1.67 -2.85 -2.14; O 107: -1.81 -3.53 0.00", "about_this_form": ["The film doesn't go back once this defect is undone, so its changes include a lasting rearrangement."], "O": "atom 119", "is": "a hydroxyl's O", "neighbours_(and_how_many_O_each_metal_has)": "Zn at 2.01 Å (4 O), Zn at 2.12 Å (4 O), In at 2.14 Å (5 O); H at 1.011 Å", "from_the_defect_Å": 1.01, "in_the_perfect_film": "Zn at 1.95 Å (4 O), Zn at 2.09 Å (4 O), Zn at 2.12 Å (5 O), In at 2.13 Å (5 O)", "moved_from_there_Å": 0.32, "initial-state_shift_in_r²SCAN_eV": 0.94, "of_which_the_change_from_the_perfect_film_eV": 1.03, "absorption_in_the_perfect_film": {"cross-section_in_Mb_at_every_0.5_eV_from_528_eV": {"r²SCAN, whole hole": "0.00 0.00 0.00 0.00 0.01 0.04 0.11 0.23 0.42 0.56 0.61 0.69 0.75 0.77 0.84 0.84 0.85 1.00 1.16 1.06 0.83 0.68 0.57 0.52 0.50 0.46 0.39 0.36 0.36 0.37 0.36 0.32 0.32 0.34 0.35 0.33 0.28 0.26 0.27 0.31 0.33", "r²SCAN, half a hole": "0.00 0.00 0.00 0.01 0.03 0.08 0.17 0.31 0.45 0.53 0.61 0.67 0.69 0.76 0.86 0.84 0.89 1.17 1.40 1.30 1.08 0.88 0.78 0.72 0.69 0.61 0.52 0.49 0.49 0.48 0.42 0.40 0.41 0.42 0.41 0.35 0.30 0.30 0.33 0.35 0.38", "LAK, whole hole": "0.00 0.00 0.00 0.00 0.02 0.06 0.13 0.25 0.43 0.54 0.59 0.68 0.74 0.78 0.82 0.83 0.86 1.01 1.13 0.98 0.76 0.62 0.53 0.49 0.47 0.44 0.38 0.35 0.35 0.35 0.34 0.31 0.30 0.33 0.35 0.33 0.28 0.26 0.27 0.31 0.33"}, "peaks_in_eV_(and_Mb)": {"r²SCAN, whole hole": "537.1 (1.17), 544.9 (0.35)", "r²SCAN, half a hole": "537.0 (1.41)", "LAK, whole hole": "537.0 (1.13), 545.0 (0.35)"}, "edge_eV": {"r²SCAN, whole hole": 531.55, "r²SCAN, half a hole": 531.3, "LAK, whole hole": 531.5}, "mean_energy_eV": {"r²SCAN, whole hole": 538.21, "r²SCAN, half a hole": 538.43, "LAK, whole hole": 538.17}}, "absorption_with_the_defect": {"cross-section_in_Mb_at_every_0.5_eV_from_528_eV": {"r²SCAN, whole hole": "0.00 0.00 0.00 0.00 0.00 0.00 0.00 0.01 0.04 0.12 0.21 0.34 0.45 0.50 0.58 0.62 0.63 0.66 0.76 0.92 1.22 1.54 1.58 1.41 1.10 0.80 0.64 0.62 0.55 0.44 0.36 0.36 0.41 0.41 0.40 0.44 0.45 0.43 0.37 0.29 0.26", "r²SCAN, half a hole": "0.00 0.00 0.00 0.00 0.00 0.00 0.00 0.02 0.07 0.15 0.26 0.35 0.41 0.47 0.52 0.52 0.50 0.54 0.64 0.79 1.06 1.28 1.31 1.34 1.35 1.14 1.01 0.98 0.88 0.72 0.60 0.60 0.58 0.56 0.61 0.66 0.62 0.54 0.42 0.35 0.33", "LAK, whole hole": "0.00 0.00 0.00 0.00 0.00 0.00 0.00 0.01 0.04 0.11 0.19 0.32 0.43 0.50 0.56 0.62 0.63 0.66 0.78 0.93 1.18 1.51 1.57 1.37 1.07 0.80 0.64 0.60 0.55 0.44 0.36 0.35 0.40 0.41 0.38 0.42 0.44 0.42 0.38 0.31 0.26"}, "peaks_in_eV_(and_Mb)": {"r²SCAN, whole hole": "538.8 (1.60), 545.8 (0.46)", "r²SCAN, half a hole": "539.8 (1.37), 545.5 (0.66)", "LAK, whole hole": "538.8 (1.59), 545.9 (0.44)"}, "edge_eV": {"r²SCAN, whole hole": 533.15, "r²SCAN, half a hole": 532.97, "LAK, whole hole": 533.24}, "mean_energy_eV": {"r²SCAN, whole hole": 539.67, "r²SCAN, half a hole": 540.29, "LAK, whole hole": 539.68}}, "change_from_the_perfect_film_eV": {"edge": {"r²SCAN, whole hole": 1.6, "r²SCAN, half a hole": 1.67, "LAK, whole hole": 1.75}, "mean energy": {"r²SCAN, whole hole": 1.45, "r²SCAN, half a hole": 1.86, "LAK, whole hole": 1.51}}, "run_times": ["r²SCAN ground state, with core levels and field gradients, in VASP, 2 runs (156 to 157 atoms): 375 to 739 s each on 16 vCPUs (AMD EPYC, Intel Xeon).", "r²SCAN single point with a core hole, and its absorption at that density, in VASP, 2 runs (156 to 157 atoms): 1,656 to 1,720 s each on 16 vCPUs (AMD EPYC).", "r²SCAN single point with half a core hole, and its absorption at that density, in VASP, 2 runs (156 to 157 atoms): 1,956 to 2,277 s each on 16 vCPUs (AMD EPYC).", "LAK single point with a core hole, and its absorption at that density, in VASP, 2 runs (156 to 157 atoms): 1,709 to 2,169 s each on 16 vCPUs (AMD EPYC, Intel Xeon).", "LAK ground state, with core levels and field gradients, in VASP, 2 runs (156 to 157 atoms): 597 to 659 s each on 16 vCPUs (Intel Xeon)."]}